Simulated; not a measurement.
{"formula": "V2O3F3", "space_group": "P1", "property": "refractive index and optical absorption", "method": {"name": "r²SCAN+U by independent particles, moved to HSE06's gap, without excitons, local fields, phonons or spin–orbit coupling", "program": "dft", "known_error": "We have no test on magnets, and in our tests on 54 other crystals with direct gaps over 1.2 eV, it missed the refractive index measured below the gap by 3% on average."}, "notes": ["In a magnet one shift for all transitions is crude, and those within an ion's own shell, which colour many such crystals, are missing.", "The onsets share the error of HSE06's gap. In our tests on seven magnetic oxides of Ti or V, HSE06's gap was 0.9 to 2.2 eV wider than the measured one.", "The remaining notes are on the crystal's structure and ground state.", "r²SCAN+U can choose the wrong magnetic order, or give one to a crystal that really has none.", "A U can give moments to a compound with one d electron that really has none, as it does the metal SrVO₃, and VO₂, whose ions really pair."], "caution": "The crystal's structure or ground state is in some doubt; see the notes after the results.", "structure": {"cell": {"a": 5.11, "b": 5.175, "c": 5.269, "alpha": 60.15, "beta": 88.24, "gamma": 59.7}, "sites": [["V", "1a", 0, 0, 0], ["V", "1a", 0.4961, 0.9881, 0.5217], ["O", "1a", 0.146, 0.0537, 0.2204], ["O", "1a", 0.2335, 0.064, 0.7147], ["O", "1a", 0.7937, 0.9183, 0.7086], ["F", "1a", 0.3146, 0.4781, 0.2035], ["F", "1a", 0.6366, 0.4939, 0.7181], ["F", "1a", 0.7194, 0.8965, 0.2228]], "relaxed_in": "r²SCAN+U (U = 1 eV on V)", "starting_structure": "a calculated one from the Materials Project"}, "values": {"refractive_index_at_long_wavelengths": 2.03, "electronic_permittivity": 4.11, "refractive_index_at_589_nm": 2.15, "refractive_index_at_589_nm_by_polarisation": {"nearly perpendicular to the ac plane": 1.72, "at 38° from c": 2.2, "at 40° from a": 2.46}, "birefringence_at_long_wavelengths": 0.546, "birefringence_at_589_nm": 0.737, "abbe_number": 8.1, "onset_of_direct_absorption_at_1_per_μm_eV": 2.95, "onset_above_band_gap_eV": 0.02, "onset_of_direct_absorption_at_10_per_μm_eV": 3.03, "direct_absorption_at_589_nm_per_μm": 0, "efficiency_of_an_ideal_solar_cell_0.5_μm_thick_by_direct_absorption_percent": 5.1}, "ground_state": {"method": "r²SCAN+U", "program": "dft", "energy_above_hull_meV_per_atom": 23, "magnetic_order": "antiferromagnetic"}, "notes_on_the_results": {"notes": ["Every transition is moved up by 1.43 eV, which makes the least direct gap 2.95 eV, as in HSE06. The band gap in HSE06 is 2.93 eV, and without phonons nothing is absorbed between the two.", "The transition across r²SCAN+U's least direct gap is weak: its Kane energy 2|p|²/m is 0.16 eV, as a mean over polarisations. No transition at that point up to 3.0 eV higher has a mean Kane energy of 1 eV. But absorption is strong just above that gap, so the transition across the least direct gap doesn't describe the edge.", "Some polarisation reaches 1 per μm at 2.95 eV, and at 4.31 eV all of them do, a spread of 1.36 eV. The first polarisation lies at 44° from a and the last at 34° from b, 90° apart.", "Up to 10 eV, the mean ε₂, smoothed by 0.1 eV, has peaks of 3.5 at 3.2 eV and 6.7 at 6.4 eV.", "Sunlight (AM1.5G) offers 2.3 mA/cm² above the band gap of 2.93 eV, of which a film 500 nm thick on a mirror, with no reflection at its front, absorbs 2.1. With only the radiative loss of a perfect absorber with that gap, a film's efficiency would be 5.1%.", "The remaining notes are on the crystal's structure and ground state.", "Another structure of this formula, one from the Materials Project in space group P1 too but with its atoms arranged differently, lies 11 meV per atom below the crystal."]}, "run_times": {"this_property": ["HSE06 single point with band energies (16 atoms, 32 k-points, bands at 2 k-points, spin-polarised): 36 s on 16 vCPUs (AMD EPYC).", "r²SCAN+U single point with independent-particle optics (16 atoms, 192 k-points, 96-point k-mesh for the optics, 130 bands, k·p interpolation between the k-points, spin-polarised): 77 s on 16 vCPUs (AMD EPYC).", "r²SCAN+U single point with independent-particle optics (16 atoms, 192 k-points, 1 k-point for the optics, 43 empty bands, spin-polarised): 45 s on 16 vCPUs (AMD EPYC).", "Together these used 42 vCPU-minutes."]}}